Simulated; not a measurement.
{"fragment": "H2O", "formula": "H2O", "face": "tetragonal WSi₂(112)", "about": "Part of a network of reactions for the thermal atomic layer deposition of WSi2 on itself. The slab was cut from the crystal at rev-vdW-DF2's lattice (a = 3.226, c = 7.858 Å), and is 8.4 Å thick, with its lowest 57% of atoms held and Si outermost. In rev-vdW-DF2 it had the lowest surface energy of 19 endings of 9 low-index faces that aren't polar, each in its smallest cell, at chemical potentials midway between those of the film's equilibria with its two neighbouring solids. In rev-vdW-DF2's tests of this slab with Cl, CO and an adatom, a finer k-mesh than the energies' moved an energy of adsorption by up to 0.005 eV (0.3%), a wider cell (where the site was the same) by 0.04 eV (2.4%), and more held layers by 0.09 eV (5.5%), where the percentages are of those energies' mean size. Its outer atoms shift off their symmetric places, in patterns that lie within 0.02 eV a cell of one another. The film is taken to be this form of the crystal, though it may grow in another, or be amorphous.", "method": "Plane-wave PAW DFT. rev-vdW-DF2 made the structures and vibrations, from starts that learned potentials proposed, and r²SCAN+rVV10, optB88-vdW and RPBE are single points on those structures. optB88-vdW is close kin to rev-vdW-DF2, so their agreement shows little, and RPBE has no dispersion, so it binds large fragments too weakly. A star marks what is adsorbed. Each fragment is alone in its cell on a clean face, where a film that grows is crowded and rough. Energies are electronic, with no zero-point energy unless they say so. The slab is W24Si60, with its lowest 48 atoms held, in a cell of 1.24 nm² by 25 Å, with a dipole correction. Its k-mesh is 2×2 shifted for structures and 3×3 for energies, which are extrapolated from a Gaussian smearing of 0.2 eV. Each energy had a search for lower electronic states. rev-vdW-DF2's also tested for a magnet, and the other methods have spin only where it found one. Free molecules and solids were relaxed in rev-vdW-DF2 too, in cells and meshes of their own, and each method has one cutoff for them and the slab. Atoms count as bonded within 1.22 times the sum of their covalent radii plus 0.1 Å, and hollows of different stacking aren't told apart. Wavenumbers are with the slab held still, so by the reduced mass the stretch of a bond to one of its atoms is too low, by up to about half where that atom is much the lighter.", "search": "The learned potential PET-MAD relaxed 32 starts, which were made by docking it at random sites. It then tried 16 changes to the lowest. Another learned potential relaxed 96 more starts. DFT relaxed 5 of the proposed structures.", "known_errors": ["Against 9 binding energies of H, O and small molecules on Ru, Rh and Ir, derived from measurements, the mean absolute error was 0.33 eV (29% of the mean size) in rev-vdW-DF2, 0.49 (43%) in r²SCAN+rVV10, 0.33 (29%) in optB88-vdW and 0.29 (25%) in RPBE. In rev-vdW-DF2, all of them were too strong. RPBE's error is mostly that of NH₃ and two alkanes, which it binds too weakly or not at all. In rev-vdW-DF2, 7 differences between them of over 0.2 eV (0.61 on average) were 25% off, and 100% had the right sign. So rev-vdW-DF2 missed our pass mark (0.2 eV and 25%, with differences under 50% off and 85% right in sign). Trends between faces are barely tested. No measured case had a halogen, a precursor or a large ligand, or was on Mo or a compound.", "A random 75 early fragments were searched again, about three times as hard and from another seed. In rev-vdW-DF2 that found a state over 0.1 eV lower (3% of a mean formation energy) in 6 of them, by at most 0.8 eV. The larger ones among them had had about 50 to 65 starts on PET-MAD, where later ones have 112."], "adsorption_energy_eV": {"reaction": "H2O(g) → H2O*", "rev-vdW-DF2": -0.45, "r²SCAN+rVV10": -0.59, "optB88-vdW": -0.42, "RPBE": -0.13, "range": "0.46 eV, 116% of their mean size (0.17 eV without RPBE)", "signs": "agree"}, "desorption": {"about": "Whole, by detailed balance with an ideal gas, assuming that every collision sticks with no barrier, on 15 sites a nm². It may react sooner. The adsorbate's atoms vibrate harmonically on a rigid slab, with imaginary modes and those under 50 cm⁻¹ raised to that, which understates the entropy of what is loosely bound.", "°C": [200, 300, 400], "rev-vdW-DF2_zero_point_change_on_adsorbing_eV": 0.08, "free_energy_of_adsorption_at_10_Pa_eV": {"rev-vdW-DF2": [0.64, 0.85, 1.06], "r²SCAN+rVV10": [0.49, 0.71, 0.91], "optB88-vdW": [0.66, 0.87, 1.08]}, "log10_rate_constant_per_s": {"rev-vdW-DF2": [11.1, 11.7, 12.1], "r²SCAN+rVV10": [9.5, 10.4, 11.0], "optB88-vdW": [11.3, 11.9, 12.3], "range": [1.8, 1.5, 1.3]}, "unbound_at_this_structure_or_too_weakly_bound_for_a_rate_in": ["RPBE"]}, "in_rev-vdW-DF2": {"bonded": "O to 1 Si", "bonds_to_the_slab_Å": {"O1–Si(s)": [2.1]}, "own_bonds_Å": {"O1–H2": 0.98, "O1–H3": 0.98}, "bader_charge_e": -0.02, "bader_charges_e": {"O1": -1.19, "H2": 0.59, "H3": 0.58}, "work_function_eV": {"clean": 4.63, "with_it": 4.02}, "largest_move_of_a_slab_atom_Å": 0.16, "wavenumbers_cm-1": "72 92 169 186 551 632 1545 3473 3613", "poses_and_their_eV_above_it_on_the_structures_mesh": [["O to 1 Si", 0.0], ["O to 1 Si", 0.03], ["no bond to the slab", 0.1]], "structure_Å": "O1 0.00 0.00 1.98; H2 -0.20 0.91 2.29; H3 -0.85 -0.49 1.99; Si(s) 0.47 0.09 -0.06"}, "run_times": ["a search for a fragment's poses with the learned potential PET-MAD (87 atoms): 291 s on 16 vCPUs (AMD EPYC).", "relaxations with a learned potential, and not DFT (87 atoms): 15 s on one shared H100.", "rev-vdW-DF2 relaxation of a slab, 6 runs (84 to 87 atoms): 26 to 222 s each on 16 vCPUs (AMD EPYC).", "rev-vdW-DF2 single point on a slab, with a search for lower electronic states, 3 runs (84 to 87 atoms): 16 to 242 s each on 16 vCPUs (AMD EPYC).", "r²SCAN+rVV10 single point on a slab, with a search for lower electronic states, 2 runs (84 to 87 atoms): 82 to 118 s each on 16 vCPUs (AMD EPYC).", "optB88-vdW single point on a slab, with a search for lower electronic states, 2 runs (84 to 87 atoms): 29 to 43 s each on 16 vCPUs (AMD EPYC).", "RPBE single point on a slab, with a search for lower electronic states, 2 runs (84 to 87 atoms): 19 to 39 s each on 16 vCPUs (AMD EPYC).", "rev-vdW-DF2 force constants of an adsorbate by finite differences in the DFT code (87 atoms): 288 s on 16 vCPUs (AMD EPYC)."]}